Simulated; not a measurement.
{"formula": "Fe2Al", "space_group": "P-3m1", "property": "surface energy and work function", "of": {"face": "(0 1 -1 1)", "termination": "Fe, with Al at 0.09 Å beneath it as cut"}, "method": {"name": "r²SCAN on a slab", "program": "dft", "known_error": "In our r²SCAN tests on four faces of Fe and Ni, work functions were 0.25 to 1.0 eV too low, and Fe's mean surface energy matched measurement; other magnets' are untested."}, "notes": ["The slab was started in the crystal's magnetic order, and no other was tried at the face.", "The surface stress is rough: in our test on one face of a metal, it went from 0.8 to 1.9 N/m with the mesh and the thickness.", "The moments are sizes, for each element's outermost atoms, however deep those lie. Each is within a sphere whose radius is about 0.4 of its atom's shortest bond, so a change in that bond at the face changes the value by that alone.", "The cut breaks 33.6 Fe–Al (2.55 to 2.85 Å), 16.8 Fe–Fe (2.44 to 2.56 Å) and 5.6 Al–Al (2.56 Å) bonds per nm², for the two new faces together.", "The slab is bare and stoichiometric. A learned potential (PET-OMat) chose its cut and starting positions, from which r²SCAN relaxed it. A reconstruction may have been missed, and no other thickness was tried.", "The remaining notes are on the crystal's structure and ground state.", "r²SCAN can give a metal moments that are too large, or that the real one lacks, and can choose the wrong order."], "values": {"surface_energy_J_per_m2": 2.08, "work_function_eV": 4.67, "tensile_surface_stress_averaged_over_directions_N_per_m": 1.9, "outer_atoms_move_out_from_slab_middle_A": {"Fe": -0.12}, "moment_within_spheres_of_topmost_atoms_μB": {"Fe": 2.72}, "their_moment_within_spheres_in_the_crystal_μB": {"Fe": 2.55}}, "structure": {"cell": {"a": 4.086, "c": 2.556}, "sites": [["Fe", "2d", "1/3", "2/3", 0.3775], ["Al", "1a", 0, 0, 0]], "relaxed_in": "r²SCAN", "starting_structure": "a calculated one from the Alexandria database", "slab": {"atoms": 15, "thickness_A": 10.4, "surface_cell": {"a": 4.09, "b": 4.82, "gamma": 115.1}}}, "ground_state": {"method": "r²SCAN", "program": "dft", "energy_above_hull_meV_per_atom": 0, "magnetic_order": "ferromagnetic"}, "run_times": {"this_property": ["The learned potential PET-OMat, first guess at the structure, which DFT may not use (3 atoms): 6 s on 4 vCPUs (AMD EPYC).", "The learned potential PET-OMat, screening and relaxations of candidate slabs, 3 runs (at most 96 atoms): from 21 s (1 face) to 1.8 min (13 faces) on 16 vCPUs (AMD EPYC), summing to 2.8 min.", "r²SCAN relaxation in a fixed cell, 5 runs (spin-polarised, cell with vacuum): from 20 s (15 atoms, 81 k-points, 5 steps) to 79 s (30 atoms, 54 k-points, 5 steps) on 16 vCPUs (AMD EPYC), summing to 3.5 min.", "r²SCAN single point, 7 runs (spin-polarised): from 23 s (15 atoms, 196 k-points, cell with vacuum) to 78 s (30 atoms, 112 k-points, cell with vacuum) on 16 vCPUs (AMD EPYC), summing to 5.0 min.", "r²SCAN single point, 3 runs (3 atoms, spin-polarised): from 20 s (5,096 k-points) to 1.8 min (5,852 k-points) on 4 vCPUs (AMD EPYC), summing to 3.1 min.", "Together these used 3.2 vCPU-hours.", "These runs were for 5 cuts of its faces together."]}}